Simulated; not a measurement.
{"material": "amorphous AlN", "defect": "F in place of N", "method": "These results are calculated by density functional theory, in the hybrid HSE06 unless a key names another functional. The film is modelled by 6 periodic cells, with no surface, which were chosen from 12 for a low energy and a wide gap. First the learned potential PET-MAD-S 1.6 quenched them from the melt at about 100 K/ps, with springs to keep hot anions from pairing. r²SCAN then aged each by keeping whichever of over 100 local disturbances lowered it, and r²SCAN+rVV10 relaxed it to zero stress. Plain r²SCAN then relaxed its atoms once more. Each site is a random N atom of a cell. The film only relaxes about the defect, and isn't melted or annealed with it, so an impurity that was there during growth may be bonded otherwise. Our plane-wave PAW DFT code relaxed each charge at fixed volume and spin, first in r²SCAN (500 eV) from distorted starts and from the neighbouring charges' structures, and then in HSE06 (450 eV) from the best of those, at the k-point (¼, ¼, ¼), with Γ too for the band edges. Spin–orbit coupling and zero-point motion are left out. Charged cells have Kumagai and Oba's correction, and vertical levels that of Gake et al., both in our own code, with the film's dielectric constants from perturbation theory in r²SCAN, at Γ in one to three of its cells.", "known_error": "In our tests, mostly on vacancies, H and main-group guests in oxides and nitrides, a site's thermodynamic level in HSE06 moved by 0.05 eV in VASP at the same structures (root mean square), by 0.2 in a cell four times as large, and by 0.2 with 60% more starts, which moved a mean of six sites by 0.1. Most hardly moved, and a few by 1 eV or more. Those starts moved HSE06's vertical levels by 0.4 eV, and formation energies in both HSE06 and r²SCAN by 0.2, apart from two sites in Si₃N₄. Where we compared them, HSE06's gaps of such cells lay from about 1.5 eV under measured ones (SiO₂ and AlN) to about 1 over (Nb₂O₅), so whether a level near an edge is in a real film's gap isn't settled.", "check_against_measurements": "We found no measured level of an identified defect in an amorphous nitride. In HSE06, eleven vertical levels in amorphous oxides were 0.9 eV from measured absorption, photoemission and detrapping energies (root mean square), which misses our bar of 0.6, though an absorption also has the attraction that these leave out. The error in a change was 1.2 eV, against 2.1 for predicting none. HSE06's thermodynamic levels in two silicate glasses failed against redox potentials in melts: under 80% of pairs were in order, and changes were worse than predicting none. A melt compensates each charge and these cells don't, and the errors follow the defect's charge, by about 1 eV for each unit.", "definitions": "A level is the Fermi level at which two relaxed charges are equal in energy, whatever barrier lies between them. A vertical level keeps the atoms of its first charge, and has no attraction between electron and hole. Each method's edges are its own highest filled and lowest empty levels of the same cell with nothing added. They can be tail states, and they and the film's own traps can lie on the miscoordinated atoms that a fast quench leaves. U is the level at which a charge gains an electron less that at which it loses one. It is given only at sites where every carrier is on or beside the defect, so its mean needn't be the difference of the mean levels. A carrier counts as spread if under about half of it lies in a sphere of 15 atoms' volume. So small a cell can't hold a shallow, hydrogen-like state. A state with no unpaired electron is spin-restricted. Each method has its own state of each charge, which is the lowest that it found, except that one with a spread carrier has to be 0.7 eV lower to count, and one with a carrier trapped elsewhere 0.5 eV. Charges that weren't tried can be lower, as the film itself can trap further carriers. A bond is any contact within 0.45 Å of the covalent radii's sum that no third atom bridges at over 80°. Formation energies have the Fermi level at the method's own valence edge, and exchange atoms with F₂ molecules and N₂ molecules. They leave out what the glass itself gained, where undoing the defect shows a gain. An atom's spin or share is that in its Voronoi cell.", "charges_tried": ["+2", "+1", "0", "−1"], "site": "3 of 6", "place_angstrom": [9.12, 0.07, 10.19], "bonds_of_the_N_that_was_there_in_r2scan": "Al at 1.84, Al at 1.85, Al at 1.87, Al at 1.92 Å", "the_host_cells_atoms_by_number_of_bonds_in_r2scan": {"Al": {"4": 52, "5": 2}, "N": {"3": 3, "4": 48, "5": 3}}, "structure_before_relaxing_made_from_the_r2scan_host": {"lattice_angstrom": [[10.705, 0.008, -0.05], [0.007, 10.596, -0.036], [-0.052, -0.034, 10.426]], "positions_angstrom": {"Al1": [0.18, 5.6, 6.19], "Al2": [9.74, 8.95, 0.03], "Al3": [0.81, 7.41, 4.49], "Al4": [8.64, 6.79, 5.51], "Al5": [7.85, 10.58, 8.71], "Al6": [9.98, 5.23, 3.28], "Al7": [3.62, 3.82, 0.92], "Al8": [7.0, 4.4, 2.62], "Al9": [1.84, 9.58, 0.05], "Al10": [10.07, 8.92, 7.12], "Al11": [5.59, 8.86, 8.34], "Al12": [6.46, 2.64, 7.84], "Al13": [5.96, 7.33, 3.9], "Al14": [3.19, 8.7, 2.7], "Al15": [0.47, 6.68, 9.17], "Al16": [4.3, 9.15, 5.43], "Al17": [2.91, 1.41, 4.51], "Al18": [7.41, 5.04, 7.98], "Al19": [2.12, 4.31, 3.84], "Al20": [-0.01, 2.29, 3.28], "Al21": [10.33, 1.39, 9.77], "Al22": [5.8, 7.03, 6.64], "Al23": [6.03, 1.78, 0.34], "Al24": [1.86, 9.56, 5.66], "Al25": [9.73, 3.55, 8.34], "Al26": [4.44, 5.4, 8.62], "Al27": [6.27, 4.8, 10.29], "Al28": [8.94, 8.24, 2.96], "Al29": [2.64, 1.92, 9.81], "Al30": [7.32, 9.58, 5.58], "Al31": [3.19, 8.3, 8.06], "Al32": [1.85, 4.06, 8.41], "Al33": [8.57, 0.94, 3.85], "Al34": [0.53, 4.23, 0.77], "Al35": [9.81, 0.95, 6.47], "Al36": [3.13, 6.24, 6.01], "Al37": [1.28, 0.94, 7.89], "Al38": [5.68, 10.45, 3.06], "Al39": [5.76, 1.91, 4.73], "Al40": [8.4, 3.54, 5.39], "Al41": [3.64, 7.24, 0.07], "Al42": [3.62, 3.23, 6.63], "Al43": [4.62, 9.96, 0.2], "Al44": [8.93, 6.2, 0.75], "Al45": [4.25, 5.97, 2.02], "Al46": [0.58, 10.03, 2.76], "Al47": [4.13, 0.78, 7.37], "Al48": [8.62, 3.26, 1.11], "Al49": [0.91, 7.22, 1.64], "Al50": [5.06, 4.71, 4.13], "Al51": [3.23, 1.11, 2.06], "Al52": [6.83, 8.67, 0.51], "Al53": [8.11, 7.39, 8.66], "Al54": [8.48, 0.32, 1.46], "N55": [9.85, 3.17, 10.23], "N56": [0.58, 10.27, 6.71], "N57": [6.72, 3.4, 0.99], "N58": [0.59, 3.99, 2.74], "N59": [9.0, 1.91, 2.27], "N60": [4.45, 5.41, 0.15], "N61": [7.79, 5.81, 9.69], "N62": [6.46, 10.6, 1.27], "N63": [7.19, 8.9, 9.14], "N64": [4.9, 6.19, 5.27], "N65": [6.61, 1.32, 9.07], "N66": [4.46, 1.24, 3.45], "N67": [10.4, 7.02, 3.04], "N68": [0.54, 9.0, 1.15], "N69": [2.75, 3.11, 5.08], "N70": [5.2, 2.13, 6.54], "N71": [2.11, 7.81, 9.44], "N72": [4.82, 8.82, 3.64], "N73": [5.82, 8.92, 6.45], "N74": [8.43, 8.01, 1.15], "N75": [1.66, 8.97, 3.89], "N76": [5.11, 8.23, 0.43], "N77": [7.69, 7.96, 4.39], "N78": [6.9, 0.4, 4.43], "N79": [9.37, 5.09, 5.05], "N80": [5.91, 5.89, 2.78], "N81": [3.18, 10.01, 1.32], "N82": [4.1, 2.0, 0.57], "N83": [2.02, 3.67, 10.25], "N84": [10.42, 1.91, 7.93], "N85": [4.74, 7.16, 8.19], "N86": [3.3, 0.11, 5.81], "N87": [2.81, 7.11, 1.82], "N88": [0.28, 5.02, 7.99], "N89": [6.64, 3.56, 4.31], "N90": [1.51, 1.14, 3.07], "N91": [8.14, 3.51, 7.27], "N92": [2.87, 8.1, 6.28], "N93": [10.35, 7.49, 5.97], "N94": [7.57, 6.6, 7.03], "N95": [9.39, 10.05, 2.99], "N96": [3.17, 4.89, 7.42], "N97": [8.66, 4.9, 2.04], "N98": [3.66, 4.38, 2.74], "N99": [1.35, 0.59, 9.76], "N100": [5.85, 4.27, 8.54], "N101": [9.58, 2.03, 4.94], "N102": [4.12, 9.98, 8.68], "N103": [2.76, 2.12, 7.95], "N104": [9.89, 8.01, 8.79], "N105": [0.11, 6.04, 0.43], "N106": [8.57, 10.18, 6.89], "N107": [1.65, 5.79, 4.98], "F108": [9.12, 0.07, 10.19]}}, "gap_in_hse06_ev": 3.42, "gap_in_r2scan_ev": 2.65, "levels": [{"charges": "+2/+1", "above_valence_edge_in_hse06_ev": 2.06, "below_conduction_edge_in_hse06_ev": 1.37, "above_valence_edge_in_r2scan_ev": 1.39, "notes_on_hse06": ["Here a carrier lies mainly on the film's atoms beyond the defect's first neighbours at charge +1, in a trap that the film has anyway or that the defect made."]}, {"charges": "+1/0", "above_valence_edge_in_hse06_ev": 1.71, "below_conduction_edge_in_hse06_ev": 1.72, "above_valence_edge_in_r2scan_ev": 1.2, "notes_on_hse06": ["Here a carrier lies mainly on the film's atoms beyond the defect's first neighbours at charge +1 and 0, in a trap that the film has anyway or that the defect made."]}, {"charges": "0/−1", "above_valence_edge_in_hse06_ev": 3.24, "below_conduction_edge_in_hse06_ev": 0.19, "above_valence_edge_in_r2scan_ev": 2.57, "notes_on_hse06": ["Here a carrier lies mainly on the film's atoms beyond the defect's first neighbours at charge 0 and −1, in a trap that the film has anyway or that the defect made."]}, {"charges": "+2/0", "above_valence_edge_in_hse06_ev": 1.88, "below_conduction_edge_in_hse06_ev": 1.54, "above_valence_edge_in_r2scan_ev": 1.3, "notes_on_hse06": ["Here a carrier lies mainly on the film's atoms beyond the defect's first neighbours at charge 0, in a trap that the film has anyway or that the defect made."]}], "states_in_hse06": [{"charge": "+2", "unpaired_electrons": 0, "lowest_of_the_charges_tried_at_fermi_levels": "below 1.88 eV", "formation_energy_in_hse06_ev": -3.59, "formation_energy_in_r2scan_ev": -2.28, "correction_included_in_hse06_ev": 0.8, "bonds_of_the_added_F": "Al at 1.90, Al at 1.97, Al at 2.01 Å", "unpaired_electrons_tried_in_either_method": [0], "starts": {"HSE06": 1, "r²SCAN": 7}, "largest_force_ev_per_angstrom": 0.012, "relaxed_positions_of_atoms_that_moved_over_0.15_angstrom": {"Al2": [9.77, 8.75, 0.08], "Al5": [7.56, 10.51, 8.27], "Al11": [5.51, 8.73, 8.59], "Al17": [3.03, 1.5, 4.49], "Al21": [10.43, 1.53, 9.77], "Al43": [4.47, 10.13, 0.09], "Al50": [4.89, 4.55, 4.18], "Al54": [8.46, 0.25, 1.66], "N65": [6.78, 1.33, 9.09], "N69": [3.23, 3.29, 4.96], "N76": [5.12, 8.41, 0.14], "N82": [4.14, 1.88, 0.48], "N98": [3.59, 4.32, 2.61], "F108": [9.27, 0.07, 10.4]}}, {"charge": "+1", "unpaired_electrons": 1, "carriers": "some trapped elsewhere in the film", "formation_energy_in_hse06_ev": -1.54, "formation_energy_in_r2scan_ev": -0.89, "correction_included_in_hse06_ev": 0.24, "bonds_of_the_added_F": "Al at 1.78, Al at 1.87 Å", "shortest_new_or_shortened_unbridged_contacts_between_the_films_cations": ["Al2–Al54 at 2.66 Å"], "atoms_with_most_spin": [{"atom": "Al54", "spin": 0.35, "from_the_added_atom_angstrom": 2.8, "bonds": "N at 1.85, N at 1.96, N at 2.02, Al at 2.66 Å"}, {"atom": "Al2", "spin": 0.2, "from_the_added_atom_angstrom": 2.4, "bonds": "N at 1.84, N at 1.91, N at 1.92, Al at 2.66 Å"}, {"atom": "F108", "spin": 0.1}], "other_minima": [{"uncorrected_energy_over_this_in_hse06_ev": 0.52, "unpaired_electrons": 1, "carriers": "on or beside the defect"}, {"uncorrected_energy_over_this_in_hse06_ev": 0.98, "unpaired_electrons": 1}], "unpaired_electrons_tried_in_either_method": [1], "starts": {"HSE06": 4, "r²SCAN": 19}, "largest_force_ev_per_angstrom": 0.014, "relaxed_positions_of_atoms_that_moved_over_0.15_angstrom": {"Al2": [9.65, 8.86, 0.12], "Al5": [7.73, 10.57, 8.44], "Al11": [5.54, 8.75, 8.56], "Al21": [10.49, 1.6, 9.62], "Al42": [3.77, 3.25, 6.69], "Al43": [4.53, 10.07, 0.14], "Al50": [4.9, 4.56, 4.17], "Al54": [8.48, 0.15, 1.62], "N69": [3.2, 3.29, 4.98], "N76": [5.12, 8.35, 0.17], "N84": [10.62, 2.11, 7.81], "N95": [9.41, 10.0, 3.14], "F108": [9.3, 0.3, 9.43]}}, {"charge": "0", "unpaired_electrons": 0, "carriers": "some trapped elsewhere in the film", "lowest_of_the_charges_tried_at_fermi_levels": "above 1.88 eV and below 3.24 eV", "formation_energy_in_hse06_ev": 0.17, "formation_energy_in_r2scan_ev": 0.31, "bonds_of_the_added_F": "Al at 1.78, Al at 1.78 Å", "shortest_new_or_shortened_unbridged_contacts_between_the_films_cations": ["Al2–Al54 at 2.44 Å"], "trapped_pairs": [{"what": "a pair of electrons", "mainly_on": [{"atom": "Al54", "share": 0.28, "from_the_added_atom_angstrom": 2.8, "bonds": "N at 1.81, N at 1.92, Al at 2.44 Å"}, {"atom": "Al2", "share": 0.16, "from_the_added_atom_angstrom": 3.1, "bonds": "N at 1.86, N at 1.91, N at 1.95, Al at 2.44 Å"}]}], "unpaired_electrons_tried_in_either_method": [0, 2], "starts": {"HSE06": 1, "r²SCAN": 32}, "largest_force_ev_per_angstrom": 0.013, "relaxed_positions_of_atoms_that_moved_over_0.15_angstrom": {"Al5": [7.51, 10.58, 8.28], "Al11": [5.51, 8.67, 8.68], "Al12": [6.39, 2.72, 7.72], "Al21": [10.4, 1.51, 9.57], "Al37": [1.45, 0.95, 7.77], "Al47": [4.38, 0.8, 7.56], "Al52": [6.87, 8.84, 0.55], "Al54": [9.03, 0.25, 1.49], "N62": [6.2, 10.6, 1.16], "N65": [6.16, 1.23, 8.79], "N69": [2.56, 3.05, 5.12], "N70": [5.2, 2.22, 6.4], "N76": [5.17, 8.23, 0.21], "N84": [10.69, 2.12, 7.77], "N95": [9.5, 10.04, 3.12], "N103": [2.9, 2.1, 8.02], "N106": [8.57, 10.24, 6.73], "F108": [8.79, 0.87, 9.16]}}, {"charge": "−1", "unpaired_electrons": 1, "carriers": "some trapped elsewhere in the film", "lowest_of_the_charges_tried_at_fermi_levels": "above 3.24 eV", "formation_energy_in_hse06_ev": 3.41, "formation_energy_in_r2scan_ev": 2.88, "correction_included_in_hse06_ev": 0.22, "bonds_of_the_added_F": "Al at 1.75, Al at 1.80 Å", "shortest_new_or_shortened_unbridged_contacts_between_the_films_cations": ["Al2–Al54 at 2.46 Å"], "atoms_with_most_spin": [{"atom": "Al50", "spin": 0.39, "from_the_added_atom_angstrom": 7.3, "bonds": "N at 1.86, N at 1.94, N at 1.98 Å"}, {"atom": "Al42", "spin": 0.13, "from_the_added_atom_angstrom": 6.4, "bonds": "N at 1.83, N at 1.92, N at 1.96, N at 1.98 Å"}], "trapped_pairs": [{"what": "a pair of electrons", "mainly_on": [{"atom": "Al54", "share": 0.29, "from_the_added_atom_angstrom": 2.9, "bonds": "N at 1.81, N at 1.93, Al at 2.46 Å"}, {"atom": "Al2", "share": 0.16, "from_the_added_atom_angstrom": 2.8, "bonds": "N at 1.86, N at 1.93, N at 1.96, Al at 2.46 Å"}]}], "unpaired_electrons_tried_in_either_method": [1], "starts": {"HSE06": 1, "r²SCAN": 20}, "largest_force_ev_per_angstrom": 0.02, "relaxed_positions_of_atoms_that_moved_over_0.15_angstrom": {"Al5": [7.62, 10.59, 8.33], "Al7": [3.53, 3.78, 0.8], "Al11": [5.52, 8.74, 8.71], "Al21": [10.5, 1.58, 9.57], "Al22": [5.86, 7.2, 6.72], "Al32": [1.77, 3.92, 8.26], "Al37": [1.45, 0.97, 7.73], "Al42": [3.6, 3.23, 6.46], "Al45": [4.11, 5.77, 2.12], "Al50": [5.25, 4.77, 4.48], "Al52": [6.88, 8.88, 0.56], "Al54": [8.91, 0.26, 1.51], "N62": [6.24, 10.63, 1.21], "N64": [4.99, 6.39, 5.34], "N65": [6.47, 1.3, 8.95], "N69": [2.33, 2.96, 5.18], "N73": [5.83, 9.07, 6.55], "N76": [5.18, 8.31, 0.22], "N80": [5.78, 5.81, 2.88], "N83": [1.94, 3.58, 10.14], "N84": [10.74, 2.2, 7.77], "N95": [9.48, 10.04, 3.14], "N98": [3.4, 4.2, 2.58], "N103": [2.92, 2.1, 7.93], "N106": [8.58, 10.24, 6.71], "F108": [9.16, 0.57, 9.08]}}]}